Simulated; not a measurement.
{"formula": "Ba2SmReO6", "space_group": "Fm-3m", "property": "orbital make-up of the electronic states", "method": {"name": "r²SCAN, with Löwdin's projections of the states", "program": "our DFT code", "known_error": "In our tests on 61 crystals, our DFT code and VASP agreed within 0.05 eV on a centre and 1 point on a share nine times in ten, but another choice of orbitals often changes a share by 10 to 60% of itself, and typically moves a centre by 0.1 eV, or by 0.3 for an early metal's d and 0.7 for a metal's p."}, "notes": ["Our DFT code projects the states on free atoms' orbitals, made orthogonal by Löwdin's method, and our own script averages over energy, so counts and shares are approximate.", "A shell's centre is the mean energy of the middle 80% of its filled states, over all its element's atoms, and its marks are the means around their 10% and 90% points. Its count includes its share of the bonds, so a formally empty shell has one too.", "What a shell has below the lowest energy that is counted, as in the 2s bands of N, O and F, is left out, so its count can be short.", "Energies are from the Fermi level, and states are counted down to −12 eV, or −17 for Ba 5p. A shell may have gaps between its marks, so its centre is a mean and needn't be a level. Weight in a distant band can pull a mark far out, and the centre too.", "Densities of states are of both spins, and are converged to about 5%, except beside narrow peaks and in dips. Those at the Fermi level are averaged over about 0.1 eV, so beside a steep edge they take in its tail.", "The rest of the states lies in shells that aren't named, such as most elements' outer s, or in no orbital, as between the atoms. Most metals' empty p shells aren't projected on, so their neighbours' counts and shares take in part of that weight.", "The empty d shell of Ba is projected on for the shares, and not for the counts.", "The d shells of Ba and Sm are wide enough to take in part of the neighbours' states, so their weight in the filled states and at the Fermi level can be too high.", "These states are calculated without spin–orbit coupling, which would split Ba 5p and Re 5d.", "The remaining notes are on the crystal's structure and ground state.", "Sm is calculated as trivalent, with its 4f electrons held in the core, so their moment and levels are left out. Its PAW file is pslibrary's, regenerated with an added f projector that was set by agreement with VASP.", "Without a U, r²SCAN can turn an insulating oxide or halide with moments into a metal.", "The ground state's values with spin–orbit coupling are our DFT code's without it, plus the changes that VASP finds in r²SCAN, since our DFT code can't add it with our PAW files that hold 4f electrons in the core.", "The magnetic orders were compared without spin–orbit coupling, which is strong on Re, and can change which is lowest.", "r²SCAN can give a metal moments that are too large, or that the real one lacks, and can choose the wrong order."], "caution": "The crystal's structure or ground state is in some doubt; see the notes after the results.", "structure": {"cell": {"a": 8.483}, "sites": [["Ba", "8c", 0.25, 0.25, 0.25], ["Sm", "4a", 0, 0, 0], ["Re", "4b", 0.5, 0.5, 0.5], ["O", "24e", 0.269, 0, 0]], "relaxed_in": "r²SCAN", "starting_structure": "a calculated one from the Materials Project"}, "values": {"filled_shells": {"Ba 5p": {"electrons_per_atom": 5.9, "centre_eV": -13.47, "lower_mark_eV": -13.7, "upper_mark_eV": -13.0}, "Sm 5d": {"electrons_per_atom": 1.4, "centre_eV": -4.71, "lower_mark_eV": -7.0, "upper_mark_eV": -1.4}, "Re 5d": {"electrons_per_atom": 4.3, "centre_eV": -5.04, "lower_mark_eV": -7.0, "upper_mark_eV": -0.2}, "O 2p": {"electrons_per_atom": 5.0, "centre_eV": -4.43, "lower_mark_eV": -6.6, "upper_mark_eV": -3.0}}, "states_at_the_fermi_level_per_eV_per_atom": 0.4, "mean_states_per_eV_per_atom_in_ranges_from_the_fermi_level": {"−1.5 to 0 eV": 0.13, "−0.3 to 0 eV": 0.33, "0 to 0.3 eV": 0.33, "0 to 1.5 eV": 0.22}, "shares_at_the_fermi_level_percent": {"Re 5d": 57, "O 2p": 33, "Ba 5d": 4, "Sm 5d": 3, "the rest": 3}, "states_at_the_fermi_level_per_eV_per_atom_of_its_element": {"Ba 5d": 0.087, "Sm 5d": 0.11, "Re 5d": 2.32, "O 2p": 0.22}}, "ground_state": {"method": "r²SCAN", "program": "our DFT code", "energy_above_hull_meV_per_atom": 0, "magnetic_order_without_4f_moments": "antiferromagnetic"}, "notes_on_the_results": {"notes": ["Within 1.5 eV of the Fermi level the density of states, per eV and atom and averaged over about 0.1 eV, is highest (0.48) at +0.10 eV. It stays above half of that from −0.53 to +0.23 eV. Unaveraged, it is under 0.002, as in a gap or a very light band, from about −2.67 to −0.67 eV.", "The remaining notes are on the crystal's structure and ground state.", "The Re ions lie on a symmetry axis and, by a rough count from the net moment, may have their d level partly filled. Uniform strains that split it led to no clearly lower state, but no run started from a Jahn–Teller distortion that alternates from ion to ion. So r²SCAN could have missed a gap that needs such a distortion, or an order of the orbitals or charges."]}, "run_times": {"this_property": ["Our DFT code, r²SCAN single point with density of states, 2 runs (20 atoms, 7×7×7 k-mesh, 13×13×13 k-mesh for the density of states, spin-polarised): 2.1 min each on 16 vCPUs (AMD EPYC).", "Of these, the runs added for the analysis of the shells (methods run: r²SCAN) used 34 vCPU-minutes.", "Of these, the runs added for the analysis of the Fermi level (methods run: r²SCAN) used 34 vCPU-minutes.", "A calculation may also rest on runs that weren't added for it."]}}